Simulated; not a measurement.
{"material": "amorphous SiO₂/largely crystalline HfO₂ with an oxide layer of Ba, at 3.6×10¹⁴ cations/cm²", "family": "thinner and thicker dipole layers between amorphous silica and largely crystalline hafnia", "design": {"dopant": "Ba", "codopant": null, "share": 50, "cations": 4}, "added_cations_1e14_per_cm2": {"Ba": 3.63}, "method": "Learned potentials made this structure. NEP89 quenched the two films, and PET-MAD relaxed them, and then, with every mass set to 25 u, melted the middle of the stack at 5000 K, held it at 3200 K for 4.5 ps, cooled it to 1400 K in 9 ps and then to 100 K, and relaxed it. r²SCAN at 500 eV (PAW, Γ point, dipole correction) then relaxed it for up to 12 steps, towards 0.12 eV/Å. Atoms tagged 0 stayed where the potentials put them, and those tagged 2 moved as one body. The undoped stacks' and crystalline oxides' values were calculated beforehand in the DFT code, with the same PAW files. A threshold shift is the vacuum step of a blank, which is the same stack with a layer of HfO₂, less this stack's. The blank's layer has as many cations as this one. What HSE06 adds to the blank is taken from a blank with eight. No cell was tested for whether bonds still join the silica to the hafnia.", "check_against_measurements": "At this dose the method failed its check. With La, Al and Y, mean shifts from the blank were 0.165 V off, where predicting no shift gives 0.166, though the three came out in the measured order. From the stack with no layer, which wasn't the check's zero, they were 0.05 V off. The measured values were interpolated or scaled from other doses, and the other elements and quantities are unchecked at this one. No measured shift was compared for Ba.", "limits": "There is no silicon channel, gate metal or fixed charge, and the layer was put at the interface by hand. The potentials have no explicit long-range electrostatics. PET-MAD's energies favour large dipoles more than r²SCAN's do, so it probably exaggerates differences between layers. The slab's free faces can set its gap. The melt's height is fixed by an assumed volume for each oxide, which the added thickness mostly repeats.", "note": "This is one small glass. Its step scatters from glass to glass by 0.6 to 1.2 V, depending on the layer, so only the mean of many is a prediction. A state's shares are as the DFT code divides it among the atoms, and another division would give other shares.", "zero_of_the_shifts": "The blank only adds HfO₂ to HfO₂, which should shift nothing, yet its vacuum step lies 0.21 ± 0.05 V from that of the stack with no layer, for an unknown cause. So the zero of these shifts is unsure by about that much, and those from the blank were mostly more negative than the measured ones.", "threshold_shift_of_all_cells_V": {"mean": -0.871, "standard_error": 0.087, "cells": 127, "mean_from_the_stack_with_no_layer": -0.658}, "r2SCAN": {"vacuum_step_hafnia_less_silica_eV": 2.915, "slab_gap_eV": 1.345, "highest_filled_state_shares": {"Si": 0.0, "O": 0.95, "Hf": 0.04, "Ba": 0.0}, "lowest_empty_state_shares": {"Si": 0.26, "O": 0.71, "Hf": 0.0, "Ba": 0.02}, "threshold_shift_V": -4.778, "largest_force_left_eV_per_angstrom": 0.343, "dopants": {"Ba": {"effective_coordination_number": 4.21, "oxygen_bond_angstrom": 2.537, "share_of_its_oxygens_on_Si": 0.0, "share_of_its_oxygens_on_Hf": 1.0}}, "Si_O_Si_bridges": 48, "oxygens_on_one_Si": 0, "O_O_bonds": 0}, "structure_from_the_learned_potentials": {"cell_angstrom": [10.5, 10.5, 28.0], "elements": "Si O Si O O O O O O Si O O O O Si Si O Si O Si O O O O Si O Si Si O O Si O O Si Si Si O O O Si O Si O O O Si Si Si Si O O O O O O O O O O O Si Si O O Si O O Si O O O O Hf O O O O O O O O O O O Hf Hf Hf O Hf O O O O O Hf Hf O O Hf O Hf O O O Hf O O O O Hf Hf O O Hf O O O O Hf Hf O O Hf Hf O O Hf O O Hf O O O Hf Hf O O O Hf O Hf O Hf O Ba Ba O Ba O O Ba O", "tags": "11101010110010101110000110000110000010011010110111100110111000100001110011112122211211121222111221212222121122212221211121121112211112211221222211111111", "positions_angstrom": [[5.247, 9.53, 11.3], [10.192, 1.107, 10.158], [2.534, 8.891, 11.358], [9.895, 1.526, 6.093], [6.074, 2.762, 12.177], [2.95, 8.216, 5.37], [1.918, 10.333, 11.742], [3.954, 6.67, 8.795], [8.661, 2.362, 12.086], [9.756, 1.203, 11.719], [7.539, 0.433, 5.324], [5.524, 9.154, 5.295], [2.83, 8.846, 9.762], [8.316, 4.594, 7.736], [8.011, 9.315, 11.411], [4.426, 3.384, 8.618], [3.459, 1.99, 12.448], [7.226, 4.543, 8.878], [1.943, 2.191, 10.416], [0.412, 2.685, 6.635], [1.203, 8.597, 7.282], [1.874, 0.763, 8.26], [1.94, 2.366, 6.219], [7.477, 5.927, 9.737], [8.358, 6.151, 11.079], [10.326, 4.081, 6.071], [7.068, 9.426, 5.766], [8.041, 10.284, 8.365], [0.317, 2.795, 8.264], [5.408, 8.626, 9.961], [2.02, 1.442, 11.851], [9.375, 7.399, 7.316], [2.1, 6.208, 6.865], [9.219, 7.242, 5.698], [4.06, 9.236, 6.025], [2.875, 1.327, 7.07], [0.574, 1.729, 12.594], [3.12, 4.274, 8.29], [8.546, 5.795, 5.373], [7.491, 3.371, 11.574], [3.983, 8.91, 12.093], [1.636, 7.568, 6.092], [8.21, 7.702, 11.551], [5.764, 4.244, 8.265], [7.488, 3.35, 9.973], [4.762, 2.101, 11.417], [8.265, 1.59, 6.201], [4.147, 8.254, 8.997], [0.654, 6.892, 10.473], [4.498, 3.083, 10.2], [7.789, 9.955, 9.934], [0.289, 7.352, 5.166], [3.415, 0.221, 6.026], [9.974, 5.931, 11.068], [1.534, 7.637, 11.65], [9.588, 9.929, 8.029], [7.817, 4.914, 12.076], [5.015, 0.595, 10.911], [6.592, 9.502, 12.199], [7.849, 1.303, 7.78], [10.303, 8.498, 8.079], [2.657, 5.803, 8.339], [1.537, 5.979, 9.499], [7.112, 9.356, 7.398], [8.732, 4.411, 6.192], [4.313, 8.902, 7.576], [8.168, 8.371, 5.164], [0.934, 1.678, 9.234], [9.153, 10.24, 12.126], [10.436, 8.085, 9.643], [4.19, 2.051, 7.716], [7.878, 3.098, 5.7], [0.65, 9.91, 17.536], [7.499, 4.507, 15.307], [2.532, 3.515, 17.188], [4.29, 5.995, 19.244], [0.745, 4.275, 22.835], [1.966, 8.354, 16.775], [4.247, 4.275, 22.835], [0.746, 9.524, 22.836], [9.498, 1.866, 20.826], [5.879, 3.485, 17.247], [0.742, 3.214, 18.939], [7.747, 9.523, 22.835], [7.796, 9.944, 17.562], [2.641, 6.59, 15.529], [6.009, 7.437, 18.679], [4.248, 9.524, 22.835], [2.483, 7.51, 18.771], [5.997, 9.841, 21.015], [5.995, 1.868, 20.826], [9.498, 9.841, 21.015], [7.742, 8.531, 19.057], [7.727, 0.694, 19.196], [0.764, 4.702, 17.508], [2.496, 8.373, 22.406], [4.243, 7.084, 22.773], [4.219, 3.211, 19.049], [9.498, 3.124, 22.408], [1.033, 5.371, 15.351], [4.247, 5.709, 21.305], [7.749, 4.274, 22.836], [7.749, 7.082, 22.776], [4.248, 1.834, 22.782], [9.456, 7.329, 18.691], [2.496, 4.593, 21.017], [6.427, 8.586, 16.874], [0.733, 8.551, 19.05], [9.498, 4.588, 21.013], [5.997, 3.124, 22.409], [9.498, 8.373, 22.406], [9.501, 0.707, 17.173], [0.747, 7.082, 22.779], [4.248, 0.462, 21.31], [2.491, 7.119, 20.822], [3.878, 7.845, 14.698], [0.748, 1.833, 22.781], [2.136, 0.738, 17.073], [7.758, 4.673, 17.415], [2.509, 2.012, 18.648], [2.499, 1.871, 20.827], [9.632, 3.467, 16.986], [9.532, 2.11, 18.654], [2.497, 3.126, 22.41], [6.337, 0.868, 16.97], [0.704, 5.979, 19.141], [4.246, 4.688, 17.68], [5.998, 4.591, 21.017], [5.998, 7.117, 20.823], [5.949, 1.98, 18.685], [7.769, 5.973, 19.159], [6.024, 5.977, 17.294], [7.795, 3.191, 18.811], [7.748, 0.459, 21.308], [0.746, 5.711, 21.306], [0.707, 0.685, 19.192], [4.259, 0.752, 19.099], [7.747, 1.832, 22.778], [0.748, 0.461, 21.309], [9.445, 5.935, 17.223], [7.749, 5.708, 21.306], [9.5, 7.116, 20.824], [5.997, 8.374, 22.405], [2.498, 9.845, 21.018], [6.202, 6.895, 14.929], [9.755, 3.926, 14.494], [4.224, 8.441, 18.581], [5.486, 2.963, 14.992], [2.578, 6.002, 17.444], [4.118, 5.164, 15.495], [4.174, 9.864, 16.422], [9.452, 8.72, 17.13]]}, "structure_after_r2SCAN": {"cell_angstrom": [10.5, 10.5, 28.0], "elements": "Si O Si O O O O O O Si O O O O Si Si O Si O Si O O O O Si O Si Si O O Si O O Si Si Si O O O Si O Si O O O Si Si Si Si O O O O O O O O O O O Si Si O O Si O O Si O O O O Hf O O O O O O O O O O O Hf Hf Hf O Hf O O O O O Hf Hf O O Hf O Hf O O O Hf O O O O Hf Hf O O Hf O O O O Hf Hf O O Hf Hf O O Hf O O Hf O O O Hf Hf O O O Hf O Hf O Hf O Ba Ba O Ba O O Ba O", "tags": "11101010110010101110000110000110000010011010110111100110111000100001110011112122211211121222111221212222121122212221211121121112211112211221222211111111", "positions_angstrom": [[5.24, 9.512, 11.336], [10.163, 1.126, 10.158], [2.546, 8.829, 11.471], [9.895, 1.526, 6.093], [6.045, 2.773, 12.192], [2.95, 8.216, 5.37], [1.985, 10.309, 11.751], [3.954, 6.67, 8.795], [8.621, 2.306, 12.091], [9.754, 1.19, 11.755], [7.539, 0.433, 5.324], [5.524, 9.154, 5.295], [2.856, 8.822, 9.844], [8.316, 4.594, 7.736], [8.021, 9.303, 11.413], [4.426, 3.384, 8.618], [3.415, 2.042, 12.463], [7.23, 4.515, 8.903], [1.945, 2.157, 10.414], [0.412, 2.685, 6.635], [1.203, 8.597, 7.282], [1.874, 0.763, 8.26], [1.94, 2.366, 6.219], [7.439, 5.902, 9.741], [8.334, 6.124, 11.092], [10.326, 4.081, 6.071], [7.068, 9.426, 5.766], [8.041, 10.284, 8.365], [0.317, 2.795, 8.264], [5.406, 8.643, 9.964], [2.007, 1.415, 11.869], [9.375, 7.399, 7.316], [2.1, 6.208, 6.865], [9.219, 7.242, 5.698], [4.06, 9.236, 6.025], [2.875, 1.327, 7.07], [0.573, 1.686, 12.588], [3.12, 4.274, 8.29], [8.546, 5.795, 5.373], [7.475, 3.322, 11.586], [4.032, 8.791, 12.158], [1.636, 7.568, 6.092], [8.198, 7.687, 11.498], [5.764, 4.244, 8.265], [7.482, 3.314, 9.973], [4.737, 2.101, 11.464], [8.265, 1.59, 6.201], [4.139, 8.262, 9.027], [0.642, 6.872, 10.47], [4.505, 3.039, 10.185], [7.783, 9.96, 9.921], [0.289, 7.352, 5.166], [3.415, 0.221, 6.026], [9.942, 5.902, 10.977], [1.527, 7.575, 11.643], [9.588, 9.929, 8.029], [7.792, 4.878, 12.062], [4.939, 0.572, 10.98], [6.604, 9.512, 12.189], [7.849, 1.303, 7.78], [10.303, 8.498, 8.079], [2.657, 5.803, 8.339], [1.518, 5.97, 9.464], [7.112, 9.356, 7.398], [8.732, 4.411, 6.192], [4.313, 8.902, 7.576], [8.168, 8.371, 5.164], [0.92, 1.669, 9.258], [9.186, 10.198, 12.103], [10.455, 8.082, 9.622], [4.19, 2.051, 7.716], [7.878, 3.098, 5.7], [-1.16, 10.672, 17.962], [5.786, 5.33, 15.717], [0.644, 4.281, 17.6], [2.431, 6.767, 19.62], [-1.081, 5.049, 23.265], [0.181, 9.157, 17.147], [2.42, 5.05, 23.265], [-1.08, 10.299, 23.265], [7.672, 2.64, 21.256], [4.06, 4.27, 17.607], [-1.086, 3.994, 19.471], [5.92, 10.298, 23.264], [5.981, 10.705, 17.985], [0.78, 7.461, 15.855], [4.193, 8.203, 19.117], [2.421, 10.298, 23.265], [0.676, 8.245, 19.191], [4.171, 10.615, 21.445], [4.169, 2.642, 21.256], [7.671, 10.615, 21.444], [5.918, 9.305, 19.472], [5.908, 1.479, 19.599], [-1.042, 5.427, 18.112], [0.67, 9.148, 22.836], [2.417, 7.858, 23.203], [2.399, 3.996, 19.396], [7.671, 3.898, 22.838], [-0.747, 6.419, 15.265], [2.421, 6.483, 21.735], [5.922, 5.049, 23.266], [5.923, 7.856, 23.206], [2.422, 2.608, 23.212], [7.65, 8.108, 19.135], [0.67, 5.367, 21.447], [4.614, 9.359, 17.26], [-1.066, 9.308, 19.443], [7.671, 5.362, 21.443], [4.171, 3.898, 22.839], [7.671, 9.147, 22.836], [7.679, 1.469, 17.585], [-1.08, 7.856, 23.209], [2.422, 1.236, 21.74], [0.665, 7.894, 21.252], [1.944, 8.626, 14.778], [-1.079, 2.608, 23.211], [0.312, 1.521, 17.497], [5.966, 5.473, 17.873], [0.699, 2.771, 19.087], [0.672, 2.646, 21.257], [7.852, 4.219, 17.461], [7.693, 2.849, 19.109], [0.67, 3.9, 22.84], [4.554, 1.676, 17.346], [-1.1, 6.76, 19.624], [2.396, 5.489, 18.02], [4.172, 5.366, 21.447], [4.171, 7.891, 21.253], [4.123, 2.774, 19.099], [5.96, 6.75, 19.561], [4.226, 6.75, 17.713], [5.962, 3.975, 19.22], [5.922, 1.233, 21.738], [-1.08, 6.485, 21.736], [-1.12, 1.457, 19.602], [2.443, 1.529, 19.472], [5.921, 2.606, 23.207], [-1.078, 1.235, 21.739], [7.706, 6.682, 17.664], [5.923, 6.482, 21.736], [7.674, 7.891, 21.254], [4.17, 9.148, 22.835], [0.672, 10.619, 21.448], [4.317, 7.66, 15.362], [8.124, 4.684, 15.047], [2.408, 9.199, 18.955], [4.0, 3.675, 15.402], [0.657, 6.758, 17.801], [2.318, 6.03, 15.926], [2.364, 10.669, 16.892], [7.636, 9.48, 17.556]]}, "run_times": ["melt and quench of 2 cells with the learned potential PET-MAD, 64 runs (152 atoms): 2,449 to 5,325 s each on 4 vCPUs (AMD EPYC, Intel Xeon).", "r²SCAN relaxation, 127 runs (152 atoms): 85 to 1,193 s each on 16 vCPUs (AMD EPYC, Intel Xeon).", "HSE06 single point, 4 runs (152 atoms): 328 to 542 s each on 16 vCPUs (AMD EPYC)."]}